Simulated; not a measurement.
{"formula": "Sr2MnFeO6", "space_group": "Fm-3m", "property": "relaxed structure and formation energy", "method": {"name": "r²SCAN+U (U = 1.7 eV on Mn and 2.5 eV on Fe)", "program": "dft", "known_error": "On oxides and halides with a U in our tests, it missed measured formation enthalpies by 0.03 eV per atom and volumes by 1% on average. Its competing phases and elements may have used any of our builds. Put on one zero, their energies agreed within 0.13 meV per atom in nine of ten, but about one magnetic run in fifty ended in another state."}, "notes": ["A learned potential took the relaxation's first steps, and DFT finished it. No distortion of lower symmetry was looked for, except any that an order of spins or orbitals brings, so the crystal may be unstable against one.", "The hull is built from a list of measured and predicted phases of these elements, in the same method. Most of those were relaxed by a learned potential and then loosely by DFT, which in a few left the potential's cell as it was.", "The energies of the metals with a U, and of O₂, F₂ and Cl₂, each have a shift that is fitted to measured formation enthalpies.", "The states at the Fermi level are averaged over about 0.1 eV.", "The formation energy is relative to fcc Sr (ferromagnetic in r²SCAN, unlike the real metal; the moments lower that metal by about 8 meV per Sr atom), Mn's fitted energy, Fe's fitted energy and O₂'s fitted energy.", "Our list of phases has no other structure of this formula, so none was compared.", "r²SCAN+U can choose the wrong magnetic order, or give one to a crystal that really has none."], "caution": "Some of these results are doubtful; see the notes after them.", "structure": {"cell": {"a": 7.695}, "sites": [["Sr", "8c", 0.25, 0.25, 0.25], ["Mn", "4a", 0, 0, 0], ["Fe", "4b", 0.5, 0.5, 0.5], ["O", "24e", 0.2482, 0, 0]], "relaxed_in": "r²SCAN+U (U = 1.7 eV on Mn and 2.5 eV on Fe)", "before_relaxation": {"source": "a calculated one from the Alexandria database", "space_group": "Fm-3m", "cell": {"a": 7.834}, "sites": [["Sr", "8c", 0.25, 0.25, 0.25], ["Mn", "4a", 0, 0, 0], ["Fe", "4b", 0.5, 0.5, 0.5], ["O", "24e", 0.2466, 0, 0]]}}, "values": {"formation_energy_eV_per_atom": -2.367, "energy_above_hull_meV_per_atom": 26, "band_gap_eV": 0.0, "states_at_fermi_level_per_eV_per_atom": 0.31, "unenhanced_sommerfeld_coefficient_mJ_per_K2_per_mol_of_atoms": 0.73, "density_g_per_cm3": 5.57, "volume_Å3_per_atom": 11.39, "magnetic_order": "ferromagnetic", "kind_of_order_is_decided_in_this_method": true, "net_moment_μB_per_formula_unit": 7.45, "dimensions_of_bonding": 3, "is_polar": false, "nearest_neighbours_Å": {"Mn–O": 1.91, "Fe–O": 1.94, "Sr–O": 2.72}, "neighbours": {"Sr": "12 O at 2.72 Å [SrO₁₂ cuboctahedron]", "Mn": "6 O at 1.91 Å [MnO₆ octahedron]", "Fe": "6 O at 1.94 Å [FeO₆ octahedron]", "O": "1 Mn at 1.91 Å, 1 Fe at 1.94 Å (Mn–O–Fe 180°) and 4 Sr at 2.72 Å"}, "shortest_distances_of_other_pairs_Å": {"Sr–Mn": 3.33, "Sr–Fe": 3.33, "Sr–Sr": 3.85, "Mn–Fe": 3.85}, "lowest_mixture_of_other_formulas": [{"formula": "SrFeO3", "space_group": "Pm-3m", "share_of_atoms": 0.5, "formation_energy_eV_per_atom": -2.236, "structure_is_from": "the Materials Project"}, {"formula": "SrMnO3", "space_group": "C222_1", "share_of_atoms": 0.5, "formation_energy_eV_per_atom": -2.551, "structure_is_from": "the Materials Project"}], "energy_above_that_mixture_meV_per_atom": 26}, "notes_on_the_results": {"notes": ["Through its 12 O, Sr shares faces with 6 Sr, 4 Mn and 4 Fe, and corners with 12 Sr. Through its 6 O, Mn shares faces with 8 Sr, and corners with 6 Fe. Through its 6 O, Fe shares faces with 8 Sr, and corners with 6 Mn.", "Occupations of the d shells' natural orbitals, out of 1 for each spin, with U = 2.5 eV on Fe and 1.7 eV on Mn: Mn, majority 0.99 × 3, 0.55 × 2 and minority 0.26 × 2, 0.13 × 3; Fe, majority 1.00 × 3, 0.90 × 2 and minority 0.28 × 2, 0.16 × 3.", "The electrons with a U may settle in several states, and this is the lowest that a search found in this cell.", "The crystal comes out as a metal with its U, which suits insulators: a U favours moments, and an order of charges or orbitals that would open a gap can be missed."]}, "run_times": {"relaxation_and_ground_state": ["The learned potential PET-OMat, first guess at the structure, which DFT may not use (10 atoms): 8 s on 4 vCPUs (AMD EPYC).", "r²SCAN+U single point, 22 runs: from 5 s (10 atoms, 5×5×5 k-mesh, spin-polarised) to 22 s (20 atoms, 108 k-points, spin-polarised, light settings) on 4 vCPUs (AMD EPYC), summing to 3.9 min.", "r²SCAN+U single point, 4 runs (spin-polarised): from 14 s (40 atoms, 54 k-points, light settings) to 35 s (40 atoms, 256 k-points) on 16 vCPUs (AMD EPYC), summing to 88 s.", "r²SCAN+U search for the lowest filling of the orbitals, 2 runs (10 atoms, 3×3×3 k-mesh, spin-polarised, light settings): 4 to 5 s each on 4 vCPUs (AMD EPYC).", "r²SCAN+U relaxation, 4 runs (spin-polarised): from 11 s (10 atoms, 7×7×7 k-mesh, 5 steps) to 53 s (40 atoms, 256 k-points, 5 steps) on 16 vCPUs (AMD EPYC), summing to 2.0 min.", "r²SCAN+U single point with band energies (10 atoms, 1,024 k-points, bands at 72 k-points, spin-polarised): 12 s on 16 vCPUs (AMD EPYC).", "r²SCAN+U single point with band energies (10 atoms, 1,024 k-points, bands at 2 k-points, spin-polarised): 15 s on 4 vCPUs (AMD EPYC).", "Together these used 76 vCPU-minutes."]}}